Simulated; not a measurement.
{"formula": "Hf4N", "space_group": "Pm-3m", "property": "surface energy and work function", "of": {"face": "(1 0 0)", "terminations": ["2 Hf, with Hf2N at 2.25 Å beneath it as cut", "Hf2N, with 2 Hf at 2.25 Å beneath it as cut"]}, "method": {"name": "r²SCAN on a slab", "program": "dft", "known_error": "In our r²SCAN tests, work functions were 0.2 eV too low on average and up to 0.7 (37 faces of 16 crystals), and five elements' mean surface energies within 21% of measurement; compounds' are untested."}, "notes": ["The surface stress is rough: in our test on one face of a metal, it went from 0.8 to 1.9 N/m with the mesh and the thickness.", "The cut breaks 39.6 Hf–Hf (3.18 Å) and 5.0 Hf–N (2.25 Å) bonds per nm², for the two new faces together.", "The slab's two sides differ, so its energy and stress are their means, and any pair of numbers is in the order of the terminations.", "The slab is bare and stoichiometric. A learned potential (PET-OMat) chose its cut and starting positions, from which r²SCAN relaxed it, with its middle held. A reconstruction may have been missed, and no other thickness was tried.", "The values leave out spin–orbit coupling."], "structure": {"cell": {"a": 4.494}, "sites": [["Hf", "1a", 0, 0, 0], ["Hf", "3c", 0, 0.5, 0.5], ["N", "1b", 0.5, 0.5, 0.5]], "relaxed_in": "r²SCAN", "starting_structure": "a calculated one from the Alexandria database", "slab": {"atoms": 15, "thickness_A": 13.5, "surface_cell": {"a": 4.49, "b": 4.49, "gamma": 90.0}}}, "values": {"mean_surface_energy_J_per_m2": 1.81, "work_function_eV": [3.94, 3.48], "mean_tensile_surface_stress_averaged_over_directions_N_per_m": 3.0, "outer_atoms_move_out_from_slab_middle_A": [{"Hf": {"least": -0.15, "greatest": -0.05}}, {"Hf": -0.11, "N": 0.19}]}, "ground_state": {"method": "r²SCAN", "program": "dft", "energy_above_hull_meV_per_atom": 82, "magnetic_order": "none"}, "run_times": {"this_property": ["The learned potential PET-OMat, first guess at the structure, which DFT may not use (5 atoms): 11 s on 4 vCPUs (AMD EPYC).", "The learned potential PET-OMat, screening and relaxations of candidate slabs, 3 runs (at most 112 atoms): from 30 s (1 face) to 2.3 min (7 faces) on 16 vCPUs, summing to 3.6 min.", "r²SCAN relaxation in a fixed cell (15 atoms, 81 k-points, cell with vacuum, 5 steps): 3.1 min on 4 vCPUs (AMD EPYC 7R43).", "r²SCAN relaxation in a fixed cell (60 atoms, 24 k-points, cell with vacuum, 8 steps): 9 s on one H100 GPU.", "r²SCAN single point, 3 runs: from 12 s (5 atoms, 2,535 k-points) to 2.4 min (10 atoms, 1,125 k-points) on 4 vCPUs, summing to 3.4 min.", "r²SCAN single point (60 atoms, 45 k-points, cell with vacuum): 1.9 min on 16 vCPUs (AMD EPYC).", "r²SCAN relaxation in a fixed cell, 4 runs (cell with vacuum): from 53 s (30 atoms, 36 k-points, 9 steps) to 4.7 min (50 atoms, 30 k-points, 6 steps) on 16 vCPUs, summing to 8.9 min.", "r²SCAN single point, 4 runs: from 44 s (10 atoms, 1,323 k-points) to 4.3 min (50 atoms, 63 k-points, cell with vacuum) on 16 vCPUs (Intel Xeon), summing to 9.6 min.", "r²SCAN single point, 3 runs: from 40 s (5 atoms, 2,025 k-points) to 94 s (30 atoms, 81 k-points, cell with vacuum) on 4 vCPUs, summing to 3.7 min.", "Together these used 7.1 vCPU-hours and 9 s of an H100.", "These runs were for 6 cuts of its faces together."]}}